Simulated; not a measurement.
{"formula": "SrSnTe3", "space_group": "Pnma", "property": "electric field gradients and quadrupole couplings", "method": {"name": "r²SCAN+rVV10", "program": "dft", "known_error": "In our tests on 74 crystals, 83 quadrupole couplings of various elements lay typically 10% from the measured ones, and within 25% four times in five, though small ones can be far off."}, "notes": ["The gradients are for atoms at rest. Vzz is the tensor's principal value of largest size. A coupling is the size of eQVzz/h, for the isotope's tabulated quadrupole moment Q (Stone, IAEA, INDC(NDS)-0833, 2021). A site's number counts its element's sites in the structure's order.", "Spin–orbit coupling is left out, which can move the gradients at and beside Sn and Te. In our tests it moved some heavy elements' by next to nothing, and Bi's in Bi₂Se₃ by over half."], "caution": "Some of these results are doubtful; see the notes after them.", "structure": {"cell": {"a": 8.965, "b": 4.43, "c": 16.251}, "sites": [["Sr", "4c", 0.0951, 0.25, 0.1797], ["Sn", "4c", 0.3278, 0.25, 0.9335], ["Te", "4c", 0.1791, 0.25, 0.7772], ["Te", "4c", 0.3697, 0.25, 0.5015], ["Te", "4c", 0.4747, 0.25, 0.1142]], "relaxed_in": "r²SCAN+rVV10", "starting_structure": "a guess, made by putting other elements into another crystal's structure, and relaxing or resizing it with learned potentials"}, "values": {"sites": {"Sr": {"Vzz_1e21_V_per_m2": 2.09, "asymmetry": 0.79, "Vzz_axis": "towards a neighbouring Te", "isotope": "87Sr", "quadrupole_coupling_size_MHz": 15.4, "highest_NQR_line_MHz": 2.43}, "Sn": {"Vzz_1e21_V_per_m2": 0.51, "asymmetry": 0.98}, "Te1": {"Vzz_1e21_V_per_m2": 37.5, "asymmetry": 0.17}, "Te2": {"Vzz_1e21_V_per_m2": -45.1, "asymmetry": 0.02}, "Te3": {"Vzz_1e21_V_per_m2": -26.1, "asymmetry": 0.78}}}, "ground_state": {"method": "r²SCAN+rVV10", "program": "dft", "energy_above_hull_meV_per_atom": 38, "magnetic_order": "none"}, "notes_on_the_results": {"notes": ["At Sn, Te1, Te2 and Te3, a coarser mesh of k-points may change the gradient by up to a quarter, or by 0.04 × 10²¹ V/m² where it is small.", "Where the asymmetry is near 1, Vzz's sign and axis say little."]}, "run_times": {"this_property": ["r²SCAN+rVV10 single point with electric field gradients, 2 runs (20 atoms): 30 s (128 k-points) and 36 s (300 k-points) on 16 vCPUs (AMD EPYC)."]}}